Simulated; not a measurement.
{"pair": "Cr–Pd", "atomic_numbers": [24, 46], "series": ["Short-range repulsion between Cr and another atom", "Short-range repulsion between Pd and another atom"], "about": "The energy of two neutral atoms as they're pushed together, over that of the separate atoms in the same method. It sets how an ion scatters and slows in plasma etching, sputtering and implantation. Each value is that of the lowest electronic state found with the nuclei at rest. A real collision can be too fast to stay in that state, and can eject electrons, and in a solid the neighbours change the last few eV.", "method": "All-electron calculations in PySCF, spin-unrestricted, with scalar relativity (spin-free X2C), Gaussian nuclei, density fitting and no spin–orbit coupling. The basis is Dyall's uncontracted all-electron triple-zeta one, to which we added even-tempered diffuse functions, and d and f functions in its gaps. It has no counterpoise correction. Of the functionals, r²SCAN is the main one, and only ωB97M-V has a term for dispersion.", "search": "At each distance r²SCAN searched the spins and the numbers of filled σ, π, δ and φ orbitals, in the like double-zeta basis, with real orbitals and the symmetry C2v. It moved one electron at a time, tried the neighbouring distances' configurations and orbitals, and tried opposite spins on the two atoms. The other methods ranked up to twelve of its configurations within 2 eV of its lowest, in that basis. Its own lowest few and each of theirs were then run in the triple-zeta basis, where each method gives its lowest. They all start from r²SCAN's orbitals, so they can miss a state that it puts higher or lacks, as where Hartree–Fock would part the two spins further, or slide into another of the same symmetry. No solution's stability was tested, so one may be a saddle point, and too high. For each free atom, up to eight within 2 eV were run in every method. A d-block atom was also run from every high-spin filling of its s and d orbitals, and of their hybrids. Under about 100 eV, Hartree–Fock then made a like search of its own for the pair, and gives the lower of its two results. MP2 and CCSD(T) weren't run on that search's states.", "correlated_methods": "CCSD(T) is unrestricted MP2 in the triple-zeta basis, plus the difference between CCSD(T) and MP2 in the double-zeta one, without its highest empty orbitals. For the pair it's the lowest over the configurations that are lowest in r²SCAN, ωB97M-V or MP2. A run with an amplitude over 0.6 has broken down, and isn't counted, for the pair or for an atom. CCSD(T) also needs the same Hartree–Fock determinant in both bases. So under 100 eV it isn't given where a jump in the difference between their MP2 correlation energies suggests otherwise, as at about 0.2% of points. MP2 and CCSD(T) correlate the outer 32 of the 70 electrons, and are given only at distances where a gap still lies between those and the rest. In MP2 tests of four heavy pairs that freeze shallow shells, that raised the repulsion by up to 4% at 20 to 110 eV, and by up to 16% at a few eV.", "formulas": "ZBL, Kr–C and Molière aren't calculations of this pair. They're the general screened Coulomb formulas that simulators of sputtering and implantation use, with the last two on Firsov's screening length, as in SDTrimSP's manual (Mutzke et al., report IPP 2019-02).", "numerical_checks": "A sample of 89 pairs was searched again, about twice as widely. Atoms with open d shells are the hardest to search, and there is one such atom in 39 of those pairs, and two in 14. Of the sample's 1845 distances, the second search was over 0.05 eV lower at 5 (at worst by 0.08 eV, for Mg–La at 2.2 Å, or 4% of its energy of 2.11 eV), and the first at 4 (at worst by 0.12 eV, for Br–Zr at 2 Å, or 7.1% of its energy of -1.67 eV). At 24 test geometries of 12 pairs, a much finer grid, exact integrals on the same density, and dropping fewer nearly dependent functions each moved r²SCAN's repulsion by at most 0.004 eV, and at most 0.7%.", "lab_check": "This sort of pair hasn't been checked against measurements, which we have only for pairs of noble gases. Pairs of noble gases missed our check against 26 curves of 14 pairs, which were fitted to the scattering of fast beams between 1954 and 1974, and mostly come from one review (Leonas, Sov. Phys. Usp. 15, 266 (1973)). At the middles of those curves, from 0.4 to 78 eV, r²SCAN's closest approach is off by a mean 5.4% (the mark was 5%, the signed mean is +3.7% and the worst 13%), CCSD(T)'s by 5.4% and the ZBL formula's by 9.7%. In its changes between pairs, of a mean 0.61 Å, r²SCAN is off by 21% (the mark was a third), with the right sign in 219 of the 222 over 0.1 Å.", "doubts": ["Some of these results are doubtful; see the notes after them."], "free_atoms_in_r²SCAN": {"Cr": {"spin": 6, "highest_filled_level_eV": -3.82}, "Pd": {"spin": 0, "highest_filled_level_eV": -4.03, "spin_in_other_methods": {"Hartree–Fock": 2}}}, "energies_eV": [{"distance_Å": 0.25, "r²SCAN": 11226.4, "LDA": 11200.4, "PBE0": 11220.3, "ωB97M-V": 11226.0, "Hartree–Fock": 11237.3, "ZBL": 11290.1, "Kr–C": 11006.2, "Molière": 11055.9}, {"distance_Å": 0.3, "r²SCAN": 7267.7, "LDA": 7247.9, "PBE0": 7263.5, "ωB97M-V": 7267.5, "Hartree–Fock": 7276.3, "MP2": 7273.2, "CCSD(T)": 7273.4, "ZBL": 7300.2, "Kr–C": 7155.5, "Molière": 7456.3}, {"distance_Å": 0.35, "r²SCAN": 4877.8, "LDA": 4861.9, "PBE0": 4875.1, "ωB97M-V": 4878.0, "Hartree–Fock": 4885.6, "MP2": 4881.2, "CCSD(T)": 4881.8, "ZBL": 4928.5, "Kr–C": 4845.5, "Molière": 5261.7}, {"distance_Å": 0.4, "r²SCAN": 3403.1, "LDA": 3389.9, "PBE0": 3401.1, "ωB97M-V": 3403.7, "Hartree–Fock": 3409.7, "MP2": 3406.2, "CCSD(T)": 3406.7, "ZBL": 3441.4, "Kr–C": 3385.2, "Molière": 3832.8}, {"distance_Å": 0.45, "r²SCAN": 2440.9, "LDA": 2429.3, "PBE0": 2439.1, "ωB97M-V": 2441.5, "Hartree–Fock": 2446.4, "MP2": 2443.9, "CCSD(T)": 2444.1, "ZBL": 2469.0, "Kr–C": 2425.1, "Molière": 2856.3}, {"distance_Å": 0.5, "r²SCAN": 1797.7, "LDA": 1787.9, "PBE0": 1796.5, "ωB97M-V": 1798.7, "Hartree–Fock": 1803.3, "MP2": 1800.8, "CCSD(T)": 1801.0, "ZBL": 1811.1, "Kr–C": 1773.7, "Molière": 2164.7}, {"distance_Å": 0.6, "r²SCAN": 1000.6, "LDA": 993.2, "PBE0": 999.7, "ωB97M-V": 1001.4, "Hartree–Fock": 1004.7, "MP2": 1002.0, "CCSD(T)": 1002.5, "ZBL": 1026.3, "Kr–C": 997.8, "Molière": 1288.3}, {"distance_Å": 0.7, "r²SCAN": 548.6, "LDA": 543.6, "PBE0": 548.1, "ωB97M-V": 549.5, "Hartree–Fock": 551.7, "MP2": 549.1, "CCSD(T)": 549.6, "ZBL": 612.9, "Kr–C": 591.3, "Molière": 792.1}, {"distance_Å": 0.8, "r²SCAN": 313.9, "LDA": 310.1, "PBE0": 313.8, "ωB97M-V": 314.9, "Hartree–Fock": 317.1, "MP2": 314.0, "CCSD(T)": 314.6, "ZBL": 380.5, "Kr–C": 364.4, "Molière": 497.9}, {"distance_Å": 0.9, "r²SCAN": 187.1, "LDA": 184.0, "PBE0": 187.2, "ωB97M-V": 188.1, "Hartree–Fock": 190.8, "MP2": 186.8, "CCSD(T)": 187.7, "ZBL": 243.4, "Kr–C": 231.2, "Molière": 318.2}, {"distance_Å": 1.0, "r²SCAN": 114.5, "LDA": 111.8, "PBE0": 114.8, "ωB97M-V": 115.6, "Hartree–Fock": 118.6, "MP2": 113.9, "CCSD(T)": 114.9, "ZBL": 159.6, "Kr–C": 150.0, "Molière": 205.9}, {"distance_Å": 1.1, "r²SCAN": 70.74, "LDA": 68.05, "PBE0": 71.16, "ωB97M-V": 71.72, "Hartree–Fock": 75.45, "MP2": 69.85, "CCSD(T)": 71.17, "ZBL": 106.9, "Kr–C": 98.95, "Molière": 134.6}, {"distance_Å": 1.2, "r²SCAN": 43.49, "LDA": 40.92, "PBE0": 43.99, "ωB97M-V": 44.43, "Hartree–Fock": 49.03, "MP2": 42.11, "CCSD(T)": 43.66, "ZBL": 72.97, "Kr–C": 66.14, "Molière": 88.75}, {"distance_Å": 1.3, "r²SCAN": 26.65, "LDA": 24.22, "PBE0": 27.29, "ωB97M-V": 27.65, "Hartree–Fock": 32.52, "MP2": 25.12, "CCSD(T)": 26.74, "ZBL": 50.66, "Kr–C": 44.67, "Molière": 58.92}, {"distance_Å": 1.4, "r²SCAN": 16.37, "LDA": 14.16, "PBE0": 17.21, "ωB97M-V": 17.53, "Hartree–Fock": 21.85, "MP2": 14.97, "CCSD(T)": 16.46, "ZBL": 35.71, "Kr–C": 30.42, "Molière": 39.34}, {"distance_Å": 1.5, "r²SCAN": 9.558, "LDA": 7.708, "PBE0": 10.4, "ωB97M-V": 10.92, "Hartree–Fock": 14.31, "MP2": 9.156, "CCSD(T)": 10.04, "ZBL": 25.54, "Kr–C": 20.85, "Molière": 26.41}, {"distance_Å": 1.6, "r²SCAN": 5.065, "LDA": 3.405, "PBE0": 5.873, "ωB97M-V": 6.324, "Hartree–Fock": 9.37, "MP2": 5.654, "CCSD(T)": 5.458, "ZBL": 18.5, "Kr–C": 14.37, "Molière": 17.8}, {"distance_Å": 1.8, "r²SCAN": 0.526, "LDA": -0.797, "PBE0": 1.246, "ωB97M-V": 1.575, "Hartree–Fock": 3.965, "MP2": 1.355, "CCSD(T)": 0.807, "ZBL": 10.06, "Kr–C": 6.916, "Molière": 8.185}, {"distance_Å": 2.0, "r²SCAN": -1.112, "LDA": -2.162, "PBE0": -0.476, "ωB97M-V": -0.235, "Hartree–Fock": 1.604, "MP2": -0.157, "CCSD(T)": -0.879, "ZBL": 5.686, "Kr–C": 3.375, "Molière": 3.81}, {"distance_Å": 2.2, "r²SCAN": -1.549, "LDA": -2.375, "PBE0": -0.985, "ωB97M-V": -0.797, "Hartree–Fock": 0.627, "MP2": -0.631, "CCSD(T)": -1.311, "ZBL": 3.317, "Kr–C": 1.665, "Molière": 1.791}], "closest_approach": {"about": "The turning point of a head-on collision with that energy in the centre-of-mass frame, by interpolating each method's energies.", "values": [{"energy_eV": 1, "distance_Å": {"r²SCAN": 1.766, "LDA": 1.688, "PBE0": 1.819, "ωB97M-V": 1.844, "Hartree–Fock": 2.102, "MP2": 1.832, "CCSD(T)": 1.786, "ZBL": 2.678, "Kr–C": 2.346, "Molière": 2.356}, "formulas'_errors_in_%_of_r²SCAN's_distance": {"ZBL": 51.7, "Kr–C": 32.8, "Molière": 33.4}, "of_the_methods_but_Hartree–Fock": {"spread_in_%_of_r²SCAN's_distance": 8.9, "against_ZBL": "all stop the atoms closer together"}}, {"energy_eV": 3, "distance_Å": {"r²SCAN": 1.668, "LDA": 1.613, "PBE0": 1.7, "ωB97M-V": 1.717, "Hartree–Fock": 1.863, "MP2": 1.7, "CCSD(T)": 1.681, "ZBL": 2.238, "Kr–C": 2.033, "Molière": 2.063}, "formulas'_errors_in_%_of_r²SCAN's_distance": {"ZBL": 34.2, "Kr–C": 21.9, "Molière": 23.7}, "of_the_methods_but_Hartree–Fock": {"spread_in_%_of_r²SCAN's_distance": 6.3, "against_ZBL": "all stop the atoms closer together"}}, {"energy_eV": 10, "distance_Å": {"r²SCAN": 1.492, "LDA": 1.46, "PBE0": 1.507, "ωB97M-V": 1.517, "Hartree–Fock": 1.585, "MP2": 1.482, "CCSD(T)": 1.501, "ZBL": 1.802, "Kr–C": 1.699, "Molière": 1.748}, "formulas'_errors_in_%_of_r²SCAN's_distance": {"ZBL": 20.8, "Kr–C": 13.8, "Molière": 17.2}, "of_the_methods_but_Hartree–Fock": {"spread_in_%_of_r²SCAN's_distance": 3.9, "against_ZBL": "all stop the atoms closer together"}}, {"energy_eV": 30, "distance_Å": {"r²SCAN": 1.276, "LDA": 1.259, "PBE0": 1.28, "ωB97M-V": 1.283, "Hartree–Fock": 1.32, "MP2": 1.266, "CCSD(T)": 1.276, "ZBL": 1.451, "Kr–C": 1.404, "Molière": 1.468}, "formulas'_errors_in_%_of_r²SCAN's_distance": {"ZBL": 13.8, "Kr–C": 10.0, "Molière": 15.1}, "of_the_methods_but_Hartree–Fock": {"spread_in_%_of_r²SCAN's_distance": 1.8, "against_ZBL": "all stop the atoms closer together"}}, {"energy_eV": 100, "distance_Å": {"r²SCAN": 1.028, "LDA": 1.022, "PBE0": 1.029, "ωB97M-V": 1.03, "Hartree–Fock": 1.037, "MP2": 1.027, "CCSD(T)": 1.029, "ZBL": 1.117, "Kr–C": 1.097, "Molière": 1.171}, "formulas'_errors_in_%_of_r²SCAN's_distance": {"ZBL": 8.7, "Kr–C": 6.8, "Molière": 13.9}, "of_the_methods_but_Hartree–Fock": {"spread_in_%_of_r²SCAN's_distance": 0.8, "against_ZBL": "all stop the atoms closer together"}}, {"energy_eV": 300, "distance_Å": {"r²SCAN": 0.808, "LDA": 0.806, "PBE0": 0.808, "ωB97M-V": 0.809, "Hartree–Fock": 0.811, "MP2": 0.808, "CCSD(T)": 0.809, "ZBL": 0.852, "Kr–C": 0.842, "Molière": 0.913}, "formulas'_errors_in_%_of_r²SCAN's_distance": {"ZBL": 5.4, "Kr–C": 4.2, "Molière": 13.0}, "of_the_methods_but_Hartree–Fock": {"spread_in_%_of_r²SCAN's_distance": 0.4, "against_ZBL": "all stop the atoms closer together"}}, {"energy_eV": 1000, "distance_Å": {"r²SCAN": 0.6, "LDA": 0.599, "PBE0": 0.6, "ωB97M-V": 0.6, "Hartree–Fock": 0.601, "MP2": 0.6, "CCSD(T)": 0.6, "ZBL": 0.605, "Kr–C": 0.6, "Molière": 0.651}, "formulas'_errors_in_%_of_r²SCAN's_distance": {"ZBL": 0.8, "Kr–C": -0.1, "Molière": 8.5}, "of_the_methods_but_Hartree–Fock": {"spread_in_%_of_r²SCAN's_distance": 0.3, "against_ZBL": "all stop the atoms closer together"}}, {"energy_eV": 3000, "distance_Å": {"r²SCAN": 0.4185, "LDA": 0.4179, "PBE0": 0.4184, "ωB97M-V": 0.4185, "Hartree–Fock": 0.4188, "MP2": 0.4187, "CCSD(T)": 0.4187, "ZBL": 0.4202, "Kr–C": 0.4177, "Molière": 0.4414}, "formulas'_errors_in_%_of_r²SCAN's_distance": {"ZBL": 0.4, "Kr–C": -0.2, "Molière": 5.5}, "of_the_methods_but_Hartree–Fock": {"spread_in_%_of_r²SCAN's_distance": 0.2, "against_ZBL": "all stop the atoms closer together"}}]}, "momentum_transfer_cross_section": {"about": "The classical scattering integral of 1 − cos θ over the impact area, at that energy in the centre-of-mass frame, by our own quadrature. A calculated curve counts only where it's positive, so the pair's attraction is left out. The nuclear stopping is the energy that the moving atom loses to one at rest, integrated over the impact area, and so is that area times half its loss in a head-on collision. It's for the elements' mean masses, and leaves out electronic stopping.", "values": [{"energy_eV": 100, "area_Å²": {"r²SCAN": 3.83, "LDA": 3.78, "PBE0": 3.83, "ωB97M-V": 3.84, "MP2": 3.79, "CCSD(T)": 3.83, "ZBL": 4.6, "Kr–C": 4.41, "Molière": 4.95}, "formulas'_errors_in_%_of_r²SCAN's_area": {"ZBL": 20.1, "Kr–C": 15.2, "Molière": 29.3}, "nuclear_stopping": {"Cr on Pd": {"energy_in_the_laboratory_eV": 149, "eV_Å²": {"r²SCAN": 251.0, "ZBL": 302.0}}, "Pd on Cr": {"energy_in_the_laboratory_eV": 305, "eV_Å²": {"r²SCAN": 514.0, "ZBL": 617.0}}}}, {"energy_eV": 300, "area_Å²": {"r²SCAN": 2.43, "LDA": 2.41, "PBE0": 2.43, "ωB97M-V": 2.43, "MP2": 2.43, "CCSD(T)": 2.43, "ZBL": 2.75, "Kr–C": 2.68, "Molière": 3.12}, "formulas'_errors_in_%_of_r²SCAN's_area": {"ZBL": 13.2, "Kr–C": 10.3, "Molière": 28.4}, "nuclear_stopping": {"Cr on Pd": {"energy_in_the_laboratory_eV": 447, "eV_Å²": {"r²SCAN": 478.0, "ZBL": 541.0}}, "Pd on Cr": {"energy_in_the_laboratory_eV": 914, "eV_Å²": {"r²SCAN": 979.0, "ZBL": 1110.0}}}}, {"energy_eV": 1000, "area_Å²": {"r²SCAN": 1.37, "LDA": 1.37, "PBE0": 1.37, "ωB97M-V": 1.37, "MP2": 1.37, "CCSD(T)": 1.37, "ZBL": 1.44, "Kr–C": 1.41, "Molière": 1.68}, "formulas'_errors_in_%_of_r²SCAN's_area": {"ZBL": 5.1, "Kr–C": 3.1, "Molière": 22.4}, "nuclear_stopping": {"Cr on Pd": {"energy_in_the_laboratory_eV": 1489, "eV_Å²": {"r²SCAN": 900.0, "ZBL": 946.0}}, "Pd on Cr": {"energy_in_the_laboratory_eV": 3047, "eV_Å²": {"r²SCAN": 1840.0, "ZBL": 1940.0}}}}, {"energy_eV": 3000, "area_Å²": {"r²SCAN": 0.724, "LDA": 0.722, "PBE0": 0.724, "ωB97M-V": 0.724, "MP2": 0.725, "CCSD(T)": 0.725, "ZBL": 0.728, "Kr–C": 0.718, "Molière": 0.829}, "formulas'_errors_in_%_of_r²SCAN's_area": {"ZBL": 0.5, "Kr–C": -0.9, "Molière": 14.5}, "nuclear_stopping": {"Cr on Pd": {"energy_in_the_laboratory_eV": 4466, "eV_Å²": {"r²SCAN": 1430.0, "ZBL": 1430.0}}, "Pd on Cr": {"energy_in_the_laboratory_eV": 9140, "eV_Å²": {"r²SCAN": 2920.0, "ZBL": 2930.0}}}}]}, "electronic_states": {"about": "In r²SCAN. The screening is the energy as a share of the bare nuclei's repulsion. The spin is the excess of electrons with one spin over those with the other, or 2S. Where S² is well over S(S + 1), the determinant mixes several spin states, and its spin needn't be the true ground state's. Other methods' spins are given where their lowest configuration's differs. A dipole is positive if the second atom's end is. The next configuration's energy is over the lowest's, and is given only where one that was run lies within 1 eV. It has to differ in its numbers of σ, π, δ or φ electrons, or of doubly filled orbitals.", "values": [{"distance_Å": 0.25, "screening": 0.177, "electrons": "28 σ, 28 π, 12 δ, 2 φ", "spin": 2, "S²": 2.0, "highest_filled_level_eV": -1.32, "dipole_D": -0.11, "next_configuration_eV": 0.47, "starts_tried": 19}, {"distance_Å": 0.3, "screening": 0.137, "electrons": "30 σ, 28 π, 12 δ", "spin": 0, "S²": 0.0, "highest_filled_level_eV": -4.12, "dipole_D": 0.53, "starts_tried": 10}, {"distance_Å": 0.35, "screening": 0.107, "electrons": "30 σ, 28 π, 12 δ", "spin": 0, "S²": 0.0, "highest_filled_level_eV": -3.73, "dipole_D": 1.05, "next_configuration_eV": 0.6, "starts_tried": 10}, {"distance_Å": 0.4, "screening": 0.0856, "electrons": "29 σ, 29 π, 12 δ", "spin": 2, "S²": 2.01, "highest_filled_level_eV": -3.79, "dipole_D": 1.13, "next_configuration_eV": 0.45, "starts_tried": 12}, {"distance_Å": 0.45, "screening": 0.0691, "electrons": "29 σ, 29 π, 12 δ", "spin": 2, "S²": 2.01, "highest_filled_level_eV": -4.12, "dipole_D": 1.35, "next_configuration_eV": 0.06, "starts_tried": 14}, {"distance_Å": 0.5, "screening": 0.0565, "electrons": "28 σ, 30 π, 12 δ", "spin": 2, "S²": 2.02, "highest_filled_level_eV": -3.79, "dipole_D": -1.32, "next_configuration_eV": 0.03, "starts_tried": 21}, {"distance_Å": 0.6, "screening": 0.0378, "electrons": "30 σ, 29 π, 11 δ", "spin": 2, "S²": 2.02, "highest_filled_level_eV": -3.48, "dipole_D": -2.63, "spin_in_other_methods": {"Hartree–Fock": 4}, "next_configuration_eV": 0.16, "starts_tried": 29}, {"distance_Å": 0.7, "screening": 0.0242, "electrons": "30 σ, 30 π, 10 δ", "spin": 4, "S²": 6.03, "highest_filled_level_eV": -4.06, "dipole_D": -2.06, "next_configuration_eV": 0.98, "starts_tried": 26}, {"distance_Å": 0.8, "screening": 0.0158, "electrons": "30 σ, 30 π, 10 δ", "spin": 4, "S²": 6.05, "highest_filled_level_eV": -4.18, "dipole_D": -2.02, "next_configuration_eV": 0.98, "starts_tried": 24}, {"distance_Å": 0.9, "screening": 0.0106, "electrons": "30 σ, 30 π, 10 δ", "spin": 4, "S²": 6.06, "highest_filled_level_eV": -4.31, "dipole_D": -2.11, "next_configuration_eV": 0.88, "starts_tried": 24}, {"distance_Å": 1.0, "screening": 0.0072, "electrons": "30 σ, 30 π, 10 δ", "spin": 4, "S²": 6.08, "highest_filled_level_eV": -4.34, "dipole_D": -2.04, "next_configuration_eV": 0.41, "starts_tried": 26}, {"distance_Å": 1.1, "screening": 0.0049, "electrons": "30 σ, 29 π, 11 δ", "spin": 2, "S²": 2.3, "highest_filled_level_eV": -3.58, "dipole_D": -1.9, "spin_in_other_methods": {"Hartree–Fock": 4}, "next_configuration_eV": 0.17, "starts_tried": 25}, {"distance_Å": 1.2, "screening": 0.00328, "electrons": "31 σ, 28 π, 11 δ", "spin": 2, "S²": 2.01, "highest_filled_level_eV": -3.54, "dipole_D": -0.13, "next_configuration_eV": 0.15, "starts_tried": 23}, {"distance_Å": 1.3, "screening": 0.00218, "electrons": "31 σ, 28 π, 11 δ", "spin": 2, "S²": 2.01, "highest_filled_level_eV": -3.64, "dipole_D": -0.34, "next_configuration_eV": 0.47, "starts_tried": 23}, {"distance_Å": 1.4, "screening": 0.00144, "electrons": "31 σ, 29 π, 10 δ", "spin": 4, "S²": 6.02, "highest_filled_level_eV": -3.89, "dipole_D": -0.72, "spin_in_other_methods": {"LDA": 2, "PBE0": 2, "ωB97M-V": 2, "MP2": 2, "CCSD(T)": 2}, "next_configuration_eV": 0.09, "starts_tried": 23}, {"distance_Å": 1.5, "screening": 0.000902, "electrons": "30 σ, 30 π, 10 δ", "spin": 4, "S²": 6.16, "highest_filled_level_eV": -3.12, "dipole_D": -0.26, "spin_in_other_methods": {"MP2": 2}, "next_configuration_eV": 0.04, "starts_tried": 19}, {"distance_Å": 1.6, "screening": 0.00051, "electrons": "30 σ, 30 π, 10 δ", "spin": 4, "S²": 6.16, "highest_filled_level_eV": -3.4, "dipole_D": -0.62, "next_configuration_eV": 0.29, "starts_tried": 20}, {"distance_Å": 1.8, "screening": 5.96e-05, "electrons": "30 σ, 30 π, 10 δ", "spin": 4, "S²": 6.19, "highest_filled_level_eV": -4.03, "dipole_D": -0.85, "next_configuration_eV": 0.37, "starts_tried": 20}, {"distance_Å": 2.0, "screening": -0.00014, "electrons": "30 σ, 30 π, 10 δ", "spin": 4, "S²": 6.3, "highest_filled_level_eV": -4.53, "dipole_D": -1.08, "next_configuration_eV": 0.3, "starts_tried": 19}, {"distance_Å": 2.2, "screening": -0.000214, "electrons": "30 σ, 30 π, 10 δ", "spin": 4, "S²": 6.5, "highest_filled_level_eV": -4.75, "dipole_D": -1.32, "spin_in_other_methods": {"MP2": 6}, "next_configuration_eV": 0.26, "starts_tried": 21}]}, "convergence_with_the_basis": [{"distance_Å": 0.4, "r²SCAN_eV": {"double_zeta": 3442.1, "triple_zeta": 3403.1, "quadruple_zeta": 3398.3}, "triple_over_quadruple_in_%": 0.1}, {"distance_Å": 0.8, "r²SCAN_eV": {"double_zeta": 321.4, "triple_zeta": 313.9, "quadruple_zeta": 312.5}, "triple_over_quadruple_in_%": 0.5}, {"distance_Å": 1.3, "r²SCAN_eV": {"double_zeta": 27.27, "triple_zeta": 26.65, "quadruple_zeta": 26.59}, "triple_over_quadruple_in_%": 0.2}, {"distance_Å": 1.6, "r²SCAN_eV": {"double_zeta": 5.11, "triple_zeta": 5.065, "quadruple_zeta": 5.05}, "triple_over_quadruple_in_%": 0.3}], "against_VASP": {"about": "How close VASP's PAW files can come. These are other runs than those above: r²SCAN without spin and with Fermi smearing of 0.3 eV, for the pair and its atoms, so that both codes treat spin and occupations alike. The values are free energies. VASP had its PBE-made files, a cubic box of 11 Å and the stated cutoff. Its error is against PySCF with all electrons, and includes those of its frozen cores, its overlapping spheres, its cutoff and its box, and that of PySCF's basis. The box's reached 3.5% in tests with Cs, at 3 eV. VASP's error is given as a percentage only where the all-electron repulsion is over 3 eV. A null is a run that didn't converge or finish, as VASP's may not where its spheres overlap far.", "values": [{"distance_Å": 0.9, "all_electrons_eV": 183.1, "VASP_eV": {"Cr and Pd at 400 eV": 42.1, "Cr_pv and Pd_pv at 400 eV": 177.6, "Cr_sv_GW and Pd_sv_GW at 900 eV": 248.2}, "error_in_%": {"Cr and Pd at 400 eV": -77.0, "Cr_pv and Pd_pv at 400 eV": -3.0, "Cr_sv_GW and Pd_sv_GW at 900 eV": 35.6}}, {"distance_Å": 1.0, "all_electrons_eV": 110.2, "VASP_eV": {"Cr and Pd at 400 eV": 20.74, "Cr_pv and Pd_pv at 400 eV": 99.48, "Cr_sv_GW and Pd_sv_GW at 900 eV": 138.2}, "error_in_%": {"Cr and Pd at 400 eV": -81.2, "Cr_pv and Pd_pv at 400 eV": -9.7, "Cr_sv_GW and Pd_sv_GW at 900 eV": 25.4}}, {"distance_Å": 1.1, "all_electrons_eV": 66.15, "VASP_eV": {"Cr and Pd at 400 eV": 9.755, "Cr_pv and Pd_pv at 400 eV": 56.85, "Cr_sv_GW and Pd_sv_GW at 900 eV": 77.14}, "error_in_%": {"Cr and Pd at 400 eV": -85.3, "Cr_pv and Pd_pv at 400 eV": -14.1, "Cr_sv_GW and Pd_sv_GW at 900 eV": 16.6}}, {"distance_Å": 1.2, "all_electrons_eV": 38.99, "VASP_eV": {"Cr and Pd at 400 eV": 4.739, "Cr_pv and Pd_pv at 400 eV": 33.74, "Cr_sv_GW and Pd_sv_GW at 900 eV": 43.49}, "error_in_%": {"Cr and Pd at 400 eV": -87.8, "Cr_pv and Pd_pv at 400 eV": -13.5, "Cr_sv_GW and Pd_sv_GW at 900 eV": 11.5}}, {"distance_Å": 1.3, "all_electrons_eV": 22.31, "VASP_eV": {"Cr and Pd at 400 eV": 2.634, "Cr_pv and Pd_pv at 400 eV": 20.66, "Cr_sv_GW and Pd_sv_GW at 900 eV": 24.15}, "error_in_%": {"Cr and Pd at 400 eV": -88.2, "Cr_pv and Pd_pv at 400 eV": -7.4, "Cr_sv_GW and Pd_sv_GW at 900 eV": 8.3}}, {"distance_Å": 1.4, "all_electrons_eV": 12.15, "VASP_eV": {"Cr and Pd at 400 eV": 1.645, "Cr_pv and Pd_pv at 400 eV": 12.55, "Cr_sv_GW and Pd_sv_GW at 900 eV": 12.85}, "error_in_%": {"Cr and Pd at 400 eV": -86.5, "Cr_pv and Pd_pv at 400 eV": 3.3, "Cr_sv_GW and Pd_sv_GW at 900 eV": 5.7}}, {"distance_Å": 1.5, "all_electrons_eV": 5.948, "VASP_eV": {"Cr and Pd at 400 eV": 0.801, "Cr_pv and Pd_pv at 400 eV": 7.061, "Cr_sv_GW and Pd_sv_GW at 900 eV": 6.198}, "error_in_%": {"Cr and Pd at 400 eV": -86.5, "Cr_pv and Pd_pv at 400 eV": 18.7, "Cr_sv_GW and Pd_sv_GW at 900 eV": 4.2}}, {"distance_Å": 1.6, "all_electrons_eV": 2.111, "VASP_eV": {"Cr and Pd at 400 eV": -0.238, "Cr_pv and Pd_pv at 400 eV": 3.2, "Cr_sv_GW and Pd_sv_GW at 900 eV": 2.215}}, {"distance_Å": 1.8, "all_electrons_eV": -1.713, "VASP_eV": {"Cr and Pd at 400 eV": -2.199, "Cr_pv and Pd_pv at 400 eV": -1.28, "Cr_sv_GW and Pd_sv_GW at 900 eV": -1.671}}, {"distance_Å": 2.0, "all_electrons_eV": -2.975, "VASP_eV": {"Cr and Pd at 400 eV": -3.132, "Cr_pv and Pd_pv at 400 eV": -2.878, "Cr_sv_GW and Pd_sv_GW at 900 eV": -2.945}}, {"distance_Å": 2.2, "all_electrons_eV": null, "VASP_eV": {"Cr and Pd at 400 eV": -3.193, "Cr_pv and Pd_pv at 400 eV": -3.09, "Cr_sv_GW and Pd_sv_GW at 900 eV": -3.092}}]}, "notes_on_the_results": {"doubts": ["At 1.5, 1.6, 1.8 Å a coupled-cluster amplitude is over 0.25, so one determinant describes the pair poorly, and MP2 and CCSD(T) are less sure there."]}, "run_times": ["a free atom's levels in PySCF, in r²SCAN and then Hartree–Fock, to choose its frozen core, 2 runs (1 atoms): 4 to 7 s each on 16 vCPUs (AMD EPYC).", "all-electron runs of a free atom in PySCF: a search of its configurations in r²SCAN, and then LDA, PBE0, ωB97M-V, Hartree–Fock, MP2 and CCSD(T), 2 runs (1 atoms): 36 to 96 s each on 16 vCPUs (AMD EPYC).", "all-electron runs of the pair at each distance in PySCF: a search of its configurations in r²SCAN, and then LDA, PBE0, ωB97M-V, Hartree–Fock, MP2 and CCSD(T) (2 atoms): 5,281 s on 32 vCPUs (AMD EPYC).", "a search of the pair's configurations, in all-electron Hartree–Fock in PySCF (2 atoms): 2,458 s on 16 vCPUs (AMD EPYC).", "all-electron runs of a free atom in PySCF, from each high-spin filling of its s and d orbitals: r²SCAN, LDA, PBE0, ωB97M-V, Hartree–Fock, MP2 and CCSD(T), 2 runs (1 atoms): 70 to 90 s each on 16 vCPUs (AMD EPYC).", "all-electron r²SCAN single points without spin in PySCF, of the pair and its atoms (2 atoms): 257 s on 16 vCPUs (AMD EPYC)."]}